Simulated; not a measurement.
{"formula": "CaAg3O(PO4)3", "space_group": "P2_1/m", "property": "relaxed structure and formation energy", "method": {"name": "r²SCAN", "program": "dft", "known_error": "On oxides and halides in our tests, it missed measured formation enthalpies by 0.07 eV per atom and volumes by 1% on average. Its competing phases and elements may have used any of our builds. Put on one zero, their energies agreed within 0.13 meV per atom in nine of ten, but about one magnetic run in fifty ended in another state."}, "notes": ["The hull is built from a list of measured and predicted phases of these elements, in the same method. Most of those were relaxed by a learned potential and then loosely by DFT, which in a few left the potential's cell as it was.", "In our tests the cohesive energies of 22 transition metals missed by 0.4 eV per atom on average, and a compound carries its elements' errors in proportion.", "The states at the Fermi level are averaged over about 0.1 eV.", "A label such as Ag1 counts that element's sites, in the structure's order.", "The formation energy is relative to fcc Ag, fcc Ca, black P (measured enthalpies usually start from red P or else from white P, which lies higher) and O₂ molecules.", "Our list of phases has no other structure of this formula, so none was compared.", "The relaxed crystal is itself among the listed phases, one from the Materials Project.", "Without a U, r²SCAN can turn an insulating oxide or halide with moments into a metal.", "r²SCAN can give a metal moments that are too large, or that the real one lacks, and can choose the wrong order."], "caution": "Some of these results are doubtful; see the notes after them.", "values": {"formation_energy_eV_per_atom": -1.629, "energy_above_hull_meV_per_atom": 102, "cohesive_energy_eV_per_atom": 4.52, "band_gap_eV": 0.0, "states_at_fermi_level_per_eV_per_atom": 0.15, "unenhanced_sommerfeld_coefficient_mJ_per_K2_per_mol_of_atoms": 0.35, "density_g_per_cm3": 4.32, "volume_Å3_per_atom": 12.79, "magnetic_order": "ferromagnetic", "kind_of_order_is_decided_in_this_method": false, "net_moment_μB_per_formula_unit": 0.2, "dimensions_of_bonding": 3, "is_polar": false, "nearest_neighbours_Å": {"P–O": 1.49, "Ag–O": 1.99, "Ca–O": 2.25}, "neighbours": {"Ag1, Ag2 and Ag3": "6 O (4 at 1.99 to 2.08 and 2 at 2.47 to 2.62 Å)", "Ca": "6 O at 2.25 to 2.43 Å [1 more O at 3.17 Å]", "P1, P2 and P3": "4 O at 1.49 to 1.57 Å", "O1": "1 P at 1.52 Å, 1 Ca at 2.42 Å and 2 Ag at 2.55 Å", "O2 and O10": "1 P at 1.54 to 1.55 Å and 1 Ag at 1.99 to 2.08 Å (P–O–Ag 131 to 138°)", "O3 and O5": "1 P at 1.56 to 1.57 Å and 2 Ag (1 at 2.03 to 2.06 and 1 at 2.55 to 2.62 Å)", "O4": "1 P at 1.49 Å and 1 Ca at 2.25 Å", "O6": "3 Ag at 2.01 Å", "O7": "1 P at 1.50 Å and 2 Ag at 2.47 and 2.53 Å", "O8 and O9": "1 P at 1.55 to 1.56 Å, 1 Ag at 2.04 to 2.07 Å (P–O–Ag 128 to 134°) and 1 Ca at 2.36 to 2.43 Å"}, "shortest_distances_of_other_pairs_Å": {"Ag–P": 2.83, "Ag–Ag": 3.24, "Ag–Ca": 3.65}, "lowest_mixture_of_other_formulas": [{"formula": "Ag3P2O7", "space_group": "C2/c", "share_of_atoms": 0.6, "formation_energy_eV_per_atom": -1.503, "structure_is_from": "OQMD"}, {"formula": "Ca2P2O7", "space_group": "P4_1", "share_of_atoms": 0.275, "formation_energy_eV_per_atom": -3.003}, {"formula": "O2", "space_group": "C2/m", "share_of_atoms": 0.125, "formation_energy_eV_per_atom": -0.028, "structure_is_from": "the Materials Project"}], "energy_above_that_mixture_meV_per_atom": 102}, "structure": {"cell": {"a": 7.55, "b": 6.477, "c": 10.642, "beta": 100.67}, "sites": [["Ag", "2a", 0, 0, 0], ["Ag", "2e", 0.2629, 0.25, 0.5921], ["Ag", "2e", 0.7233, 0.25, 0.7489], ["Ca", "2e", 0.7029, 0.25, 0.188], ["P", "2e", 0.2053, 0.25, 0.2761], ["P", "2e", 0.3236, 0.25, 0.9072], ["P", "2e", 0.762, 0.25, 0.4895], ["O", "2e", 0.0228, 0.25, 0.1877], ["O", "2e", 0.1475, 0.25, 0.4086], ["O", "2e", 0.3961, 0.25, 0.7792], ["O", "2e", 0.477, 0.25, 0.0173], ["O", "2e", 0.6, 0.25, 0.5629], ["O", "2e", 0.8561, 0.25, 0.9306], ["O", "2e", 0.928, 0.25, 0.5925], ["O", "4f", 0.2014, 0.0561, 0.9002], ["O", "4f", 0.2598, 0.5689, 0.6086], ["O", "4f", 0.3242, 0.0659, 0.2514]], "relaxed_in": "r²SCAN", "before_relaxation": {"source": "a calculated one from the Materials Project", "space_group": "P2_1/m", "cell": {"a": 7.548, "b": 6.633, "c": 10.806, "beta": 99.21}, "sites": [["Ag", "2a", 0, 0, 0], ["Ag", "2e", 0.2581, 0.25, 0.5824], ["Ag", "2e", 0.7164, 0.25, 0.7518], ["Ca", "2e", 0.6647, 0.25, 0.1898], ["P", "2e", 0.2236, 0.25, 0.2685], ["P", "2e", 0.3174, 0.25, 0.8972], ["P", "2e", 0.762, 0.25, 0.4917], ["O", "2e", 0.0466, 0.25, 0.1761], ["O", "2e", 0.1499, 0.25, 0.3951], ["O", "2e", 0.395, 0.25, 0.7709], ["O", "2e", 0.4668, 0.25, 0.0068], ["O", "2e", 0.5977, 0.25, 0.5651], ["O", "2e", 0.8525, 0.25, 0.932], ["O", "2e", 0.9248, 0.25, 0.5959], ["O", "4f", 0.1989, 0.0551, 0.8883], ["O", "4f", 0.2549, 0.5723, 0.6043], ["O", "4f", 0.3487, 0.0706, 0.2486]]}}, "notes_on_the_results": {"notes": ["DFT reaches this structure both by itself and after a learned potential has taken the relaxation's first steps. No distortion of lower symmetry was looked for, except any that an order of spins or orbitals brings, so the crystal may be unstable against one.", "Its moments are too faint for the states to be ranked, so the kind of order isn't decided.", "Through its 6 O, Ag1 shares edges with 2 Ag and 2 Ca, and corners with 2 Ag (Ag–O–Ag 120°) and 4 P. Through its 6 O, Ag2 shares an edge with 1 Ag, and corners with 1 Ag (Ag–O–Ag 139°), 2 Ca and 6 P. Through its 6 O, Ag3 shares edges with 1 Ag and 1 P, and corners with 3 Ag (Ag–O–Ag 120 to 139°) and 3 P. Through its 6 O, Ca shares edges with 2 Ag and 1 P, and corners with 2 Ag and 4 P. Through its 4 O, P1 shares corners with 5 Ag and 1 Ca. Through its 4 O, P2 shares corners with 4 Ag and 3 Ca. Through its 4 O, P3 shares edges with 1 Ag and 1 Ca, and corners with 4 Ag."]}, "run_times": {"relaxation_and_ground_state": ["The learned potential PET-MAD, first guess at the structure, which DFT may not use (40 atoms): 27 s on 4 vCPUs (AMD EPYC).", "r²SCAN single point, 12 runs: from 10 s (40 atoms, 18 k-points, spin-polarised) to 3.1 min (80 atoms, 32 k-points, spin-polarised, light settings) on 16 vCPUs, summing to 11 min.", "r²SCAN relaxation, 3 runs (40 atoms, spin-polarised): from 93 s (36 k-points, 10 steps) to 2.6 min (80 k-points, 9 steps) on 16 vCPUs (Intel Xeon), summing to 6.7 min.", "r²SCAN single point with band energies (40 atoms, 200 k-points, bands at 160 k-points, spin-polarised): 5.7 min on 16 vCPUs (Intel Xeon).", "Together these used 6.3 vCPU-hours."]}}